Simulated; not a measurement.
{"series": "Responses to fields and strains: Al0.67Sc0.33N with n B on cation sites, in a cell of 48 formula units, as a film at -2% strain", "what_changes": "the number n", "about": "These values are gathered from the members' own records, and the series may have further members that aren't given here. A pair of members is compared in the methods that have both. The methods disagree on it if two put it in opposite orders, each by more than any stated margin, and it's otherwise too close to tell if one is within that margin. Signs are counted likewise. A percentage is null where the mean size is within the margin. Agreement between methods doesn't show that they're right.", "quantities": [{"quantity": "the wurtzite phase's static permittivity along c", "methods_and_checks": ["DFT, for one domain at 0 K, from structures that the learned potential PET-MAD proposed. Each functional has its own relaxations. Against measurements, the static permittivity of stress-free cells in r²SCAN+rVV10 had errors of −35 to +15% (9 values) in AlN and its alloys."], "members": [{"member": "n = 0 (Al32Sc16N48)", "r²SCAN+rVV10": 11.62, "r²SCAN": 11.63, "PBEsol": 12.4, "LDA": 12.21}, {"member": "n = 4 (Al28Sc16B4N48)", "r²SCAN+rVV10": 14.63, "r²SCAN": 14.28, "PBEsol": 15.8, "LDA": 16.57}, {"member": "n = 8 (Al24Sc16B8N48)", "r²SCAN+rVV10": 15.5, "r²SCAN": 15.66, "PBEsol": 16.77, "LDA": 16.19}], "agreement": {"margin": 0.05, "all methods": {"on_each_member's_sign": {"agree": 3, "disagree": 0}, "on_each_pair's_order": {"agree": 2, "disagree": 1}}, "r²SCAN against r²SCAN+rVV10": {"on_each_member's_sign": {"agree": 3, "disagree": 0}, "on_each_pair's_order": {"agree": 3, "disagree": 0}, "mean_difference": -0.06, "mean_absolute_difference_as_percent_of_the_mean_size": 1.2, "mean_absolute_difference_in_changes_between_members_as_percent_of_their_mean_size": 13.1}, "PBEsol against r²SCAN+rVV10": {"on_each_member's_sign": {"agree": 3, "disagree": 0}, "on_each_pair's_order": {"agree": 3, "disagree": 0}, "mean_difference": 1.07, "mean_absolute_difference_as_percent_of_the_mean_size": 7.7, "mean_absolute_difference_in_changes_between_members_as_percent_of_their_mean_size": 12.6}, "LDA against r²SCAN+rVV10": {"on_each_member's_sign": {"agree": 3, "disagree": 0}, "on_each_pair's_order": {"agree": 2, "disagree": 1}, "mean_difference": 1.07, "mean_absolute_difference_as_percent_of_the_mean_size": 7.7, "mean_absolute_difference_in_changes_between_members_as_percent_of_their_mean_size": 34.8}}}, {"quantity": "the wurtzite phase's e33, in C/m²", "methods_and_checks": ["DFT, for one domain at 0 K, from structures that the learned potential PET-MAD proposed. Each functional has its own relaxations. Against measurements, the constants e of stress-free cells in r²SCAN+rVV10 had errors of −13 to +24% (14 values) in AlN and its alloys."], "members": [{"member": "n = 0 (Al32Sc16N48)", "r²SCAN+rVV10": 1.81, "r²SCAN": 1.73, "PBEsol": 1.9, "LDA": 2.04}, {"member": "n = 4 (Al28Sc16B4N48)", "r²SCAN+rVV10": 1.58, "r²SCAN": 1.61, "PBEsol": 1.7, "LDA": 1.58}, {"member": "n = 8 (Al24Sc16B8N48)", "r²SCAN+rVV10": 1.77, "r²SCAN": 1.62, "PBEsol": 1.92, "LDA": 2.13}], "agreement": {"margin": 0.015, "all methods": {"on_each_member's_sign": {"agree": 3, "disagree": 0}, "on_each_pair's_order": {"agree": 1, "disagree": 1, "too_close_to_tell": 1}}, "r²SCAN against r²SCAN+rVV10": {"on_each_member's_sign": {"agree": 3, "disagree": 0}, "on_each_pair's_order": {"agree": 2, "disagree": 0, "too_close_to_tell": 1}, "mean_difference": -0.0667, "mean_absolute_difference_as_percent_of_the_mean_size": 5.0, "mean_absolute_difference_in_changes_between_members_as_percent_of_their_mean_size": 78.3}, "PBEsol against r²SCAN+rVV10": {"on_each_member's_sign": {"agree": 3, "disagree": 0}, "on_each_pair's_order": {"agree": 2, "disagree": 1}, "mean_difference": 0.12, "mean_absolute_difference_as_percent_of_the_mean_size": 7.0, "mean_absolute_difference_in_changes_between_members_as_percent_of_their_mean_size": 26.1}, "LDA against r²SCAN+rVV10": {"on_each_member's_sign": {"agree": 3, "disagree": 0}, "on_each_pair's_order": {"agree": 2, "disagree": 1}, "mean_difference": 0.197, "mean_absolute_difference_as_percent_of_the_mean_size": 11.4, "mean_absolute_difference_in_changes_between_members_as_percent_of_their_mean_size": 156.5}}}, {"quantity": "the wurtzite phase's d33 with its plane clamped, in pm/V", "methods_and_checks": ["DFT, for one domain at 0 K, from structures that the learned potential PET-MAD proposed. Each functional has its own relaxations. Against measurements, the constants d of stress-free cells in r²SCAN+rVV10 had errors of −22 to +28% (9 values) in AlN and its alloys."], "members": [{"member": "n = 0 (Al32Sc16N48)", "r²SCAN+rVV10": 6.85, "r²SCAN": 6.45, "PBEsol": 7.88, "LDA": 8.3}, {"member": "n = 4 (Al28Sc16B4N48)", "r²SCAN+rVV10": 6.84, "r²SCAN": 6.88, "PBEsol": 8.17, "LDA": 7.63}, {"member": "n = 8 (Al24Sc16B8N48)", "r²SCAN+rVV10": 7.13, "r²SCAN": 6.56, "PBEsol": 8.57, "LDA": 9.16}], "agreement": {"margin": 0.05, "all methods": {"on_each_member's_sign": {"agree": 3, "disagree": 0}, "on_each_pair's_order": {"agree": 1, "disagree": 2}}, "r²SCAN against r²SCAN+rVV10": {"on_each_member's_sign": {"agree": 3, "disagree": 0}, "on_each_pair's_order": {"agree": 1, "disagree": 1, "too_close_to_tell": 1}, "mean_difference": -0.31, "mean_absolute_difference_as_percent_of_the_mean_size": 4.9, "mean_absolute_difference_in_changes_between_members_as_percent_of_their_mean_size": 210.3}, "PBEsol against r²SCAN+rVV10": {"on_each_member's_sign": {"agree": 3, "disagree": 0}, "on_each_pair's_order": {"agree": 2, "disagree": 0, "too_close_to_tell": 1}, "mean_difference": 1.27, "mean_absolute_difference_as_percent_of_the_mean_size": 18.3, "mean_absolute_difference_in_changes_between_members_as_percent_of_their_mean_size": 141.4}, "LDA against r²SCAN+rVV10": {"on_each_member's_sign": {"agree": 3, "disagree": 0}, "on_each_pair's_order": {"agree": 2, "disagree": 0, "too_close_to_tell": 1}, "mean_difference": 1.42, "mean_absolute_difference_as_percent_of_the_mean_size": 20.5, "mean_absolute_difference_in_changes_between_members_as_percent_of_their_mean_size": 427.6}}}, {"quantity": "the wurtzite phase's thickness coupling kt², in %", "methods_and_checks": ["DFT, for one domain at 0 K, from structures that the learned potential PET-MAD proposed. Each functional has its own relaxations. Against measurements, the coupling of stress-free cells in r²SCAN+rVV10 had errors of −4 to +94% (7 values) in AlN and its alloys."], "members": [{"member": "n = 0 (Al32Sc16N48)", "r²SCAN+rVV10": 10.8, "r²SCAN": 9.7, "PBEsol": 12.0, "LDA": 13.5}, {"member": "n = 4 (Al28Sc16B4N48)", "r²SCAN+rVV10": 7.7, "r²SCAN": 8.1, "PBEsol": 9.0, "LDA": 7.6}, {"member": "n = 8 (Al24Sc16B8N48)", "r²SCAN+rVV10": 8.4, "r²SCAN": 7.1, "PBEsol": 10.0, "LDA": 12.0}], "agreement": {"margin": 0.15, "all methods": {"on_each_member's_sign": {"agree": 3, "disagree": 0}, "on_each_pair's_order": {"agree": 2, "disagree": 1}}, "r²SCAN against r²SCAN+rVV10": {"on_each_member's_sign": {"agree": 3, "disagree": 0}, "on_each_pair's_order": {"agree": 2, "disagree": 1}, "mean_difference": -0.667, "mean_absolute_difference_as_percent_of_the_mean_size": 10.4, "mean_absolute_difference_in_changes_between_members_as_percent_of_their_mean_size": 54.8}, "PBEsol against r²SCAN+rVV10": {"on_each_member's_sign": {"agree": 3, "disagree": 0}, "on_each_pair's_order": {"agree": 3, "disagree": 0}, "mean_difference": 1.37, "mean_absolute_difference_as_percent_of_the_mean_size": 15.2, "mean_absolute_difference_in_changes_between_members_as_percent_of_their_mean_size": 12.9}, "LDA against r²SCAN+rVV10": {"on_each_member's_sign": {"agree": 3, "disagree": 0}, "on_each_pair's_order": {"agree": 3, "disagree": 0}, "mean_difference": 2.07, "mean_absolute_difference_as_percent_of_the_mean_size": 23.8, "mean_absolute_difference_in_changes_between_members_as_percent_of_their_mean_size": 119.4}}}, {"quantity": "the wurtzite phase's C33, in GPa", "methods_and_checks": ["DFT, for one domain at 0 K, from structures that the learned potential PET-MAD proposed. Each functional has its own relaxations. Against measurements, the stiffness of stress-free cells in r²SCAN+rVV10 had errors of −16 to +14% (19 values) in AlN and its alloys."], "members": [{"member": "n = 0 (Al32Sc16N48)", "r²SCAN+rVV10": 265.0, "r²SCAN": 268.0, "PBEsol": 241.0, "LDA": 246.0}, {"member": "n = 4 (Al28Sc16B4N48)", "r²SCAN+rVV10": 231.0, "r²SCAN": 234.0, "PBEsol": 208.0, "LDA": 207.0}, {"member": "n = 8 (Al24Sc16B8N48)", "r²SCAN+rVV10": 248.0, "r²SCAN": 247.0, "PBEsol": 225.0, "LDA": 232.0}], "agreement": {"margin": 1.5, "all methods": {"on_each_member's_sign": {"agree": 3, "disagree": 0}, "on_each_pair's_order": {"agree": 3, "disagree": 0}}, "r²SCAN against r²SCAN+rVV10": {"on_each_member's_sign": {"agree": 3, "disagree": 0}, "on_each_pair's_order": {"agree": 3, "disagree": 0}, "mean_difference": 1.67, "mean_absolute_difference_as_percent_of_the_mean_size": 0.9, "mean_absolute_difference_in_changes_between_members_as_percent_of_their_mean_size": 11.8}, "PBEsol against r²SCAN+rVV10": {"on_each_member's_sign": {"agree": 3, "disagree": 0}, "on_each_pair's_order": {"agree": 3, "disagree": 0}, "mean_difference": -23.3, "mean_absolute_difference_as_percent_of_the_mean_size": 9.4, "mean_absolute_difference_in_changes_between_members_as_percent_of_their_mean_size": 2.9}, "LDA against r²SCAN+rVV10": {"on_each_member's_sign": {"agree": 3, "disagree": 0}, "on_each_pair's_order": {"agree": 3, "disagree": 0}, "mean_difference": -19.7, "mean_absolute_difference_as_percent_of_the_mean_size": 7.9, "mean_absolute_difference_in_changes_between_members_as_percent_of_their_mean_size": 23.5}}}]}